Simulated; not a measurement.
{"fragment": "cyclo[CCCCHCHCH]", "formula": "C6H3", "face": "Al₃Ti(110)", "about": "Part of a network of reactions for the thermal atomic layer deposition of Al3Ti on itself. The slab was cut from the crystal at rev-vdW-DF2's lattice (a = 3.833, c = 8.610 Å), and is 8.1 Å thick, with its lowest 57% of atoms held and Al outermost. In rev-vdW-DF2 it had the lowest surface energy of 23 endings of 9 low-index faces that aren't polar, each in its smallest cell, at chemical potentials midway between those of the film's equilibria with its two neighbouring solids. In rev-vdW-DF2's tests of this slab with Cl, CO and an adatom, a finer k-mesh than the energies' moved an energy of adsorption by up to 0.03 eV (1.9%), a wider cell (where the site was the same) by 0.007 eV (0.5%), and more held layers by 0.07 eV (4.5%), where the percentages are of those energies' mean size.", "method": "Plane-wave PAW DFT. rev-vdW-DF2 made the structures and vibrations, from starts that learned potentials proposed, and r²SCAN+rVV10, optB88-vdW and RPBE are single points on those structures. optB88-vdW is close kin to rev-vdW-DF2, so their agreement shows little, and RPBE has no dispersion, so it binds large fragments too weakly. A star marks what is adsorbed. Each fragment is alone in its cell on a clean face, where a film that grows is crowded and rough. Energies are electronic, with no zero-point energy unless they say so. The slab is Al66Ti18, with its lowest 48 atoms held, in a cell of 1.40 nm² by 25 Å, with a dipole correction. Its k-mesh is 2×2 shifted for structures and 3×3 shifted for energies, which are extrapolated from a Gaussian smearing of 0.2 eV. Each energy had a search for lower electronic states. rev-vdW-DF2's also tested for a magnet, and the other methods have spin only where it found one. Free molecules and solids were relaxed in rev-vdW-DF2 too, in cells and meshes of their own, and each method has one cutoff for them and the slab. Atoms count as bonded within 1.22 times the sum of their covalent radii plus 0.1 Å, and hollows of different stacking aren't told apart. Wavenumbers are with the slab held still, so by the reduced mass the stretch of a bond to one of its atoms is too low, by up to about half where that atom is much the lighter.", "search": "The learned potential PET-MAD relaxed 112 starts, which were made by docking it at random sites. It then tried 96 changes to the lowest. Another learned potential relaxed 144 more starts. DFT relaxed 3 of the proposed structures.", "known_errors": ["Against 9 binding energies of H, O and small molecules on Ru, Rh and Ir, derived from measurements, the mean absolute error was 0.33 eV (29% of the mean size) in rev-vdW-DF2, 0.49 (43%) in r²SCAN+rVV10, 0.33 (29%) in optB88-vdW and 0.29 (25%) in RPBE. In rev-vdW-DF2, all of them were too strong. RPBE's error is mostly that of NH₃ and two alkanes, which it binds too weakly or not at all. In rev-vdW-DF2, 7 differences between them of over 0.2 eV (0.61 on average) were 25% off, and 100% had the right sign. So rev-vdW-DF2 missed our pass mark (0.2 eV and 25%, with differences under 50% off and 85% right in sign). Trends between faces are barely tested. No measured case had a halogen, a precursor or a large ligand, or was on Mo or a compound.", "A random 75 early fragments were searched again, about three times as hard and from another seed. In rev-vdW-DF2 that found a state over 0.1 eV lower (3% of a mean formation energy) in 6 of them, by at most 0.8 eV. The larger ones among them had had about 50 to 65 starts on PET-MAD, where later ones have 112."], "first_starts_that_became_something_else_on_PET-MAD": {"[C]1[C]2[CH][CH][CH][C]12*": 1}, "formation_energy_eV": {"reaction": "6 CH4(g) → cyclo[CCCCHCHCH]* + 10.5 H2(g)", "rev-vdW-DF2": 7.57, "r²SCAN+rVV10": 8.58, "optB88-vdW": 7.47, "RPBE": 9.15, "range": "1.68 eV, 21% of their mean size (1.11 eV without RPBE)", "signs": "agree"}, "in_rev-vdW-DF2": {"bonded": "C to 2 Al and 1 Ti (×2); C to 2 Al", "bonds_to_the_slab_Å": {"C1–Ti(s)": [2.03], "C1–Al(s)": [2.24, 2.25], "C2–Al(s)": [2.08, 2.08], "C9–Al(s)": [2.19, 2.19], "C9–Ti(s)": [2.42]}, "own_bonds_Å": {"C1–C2": 1.42, "C2–C3": 1.44, "C3–H4": 1.09, "C3–C5": 1.38, "C5–H6": 1.09, "C5–C7": 1.43, "C7–H8": 1.09, "C1–C9": 1.47, "C7–C9": 1.41}, "bader_charge_e": -2.75, "bader_charges_e": {"C1": -0.86, "C2": -0.91, "C3": -0.0, "H4": 0.03, "C5": -0.02, "H6": 0.03, "C7": -0.02, "H8": 0.02, "C9": -1.01}, "work_function_eV": {"clean": 4.3, "with_it": 3.97}, "d_band_centre_of_the_bonded_atoms_when_clean_eV": 1.23, "largest_move_of_a_slab_atom_Å": 0.21, "wavenumbers_cm-1": "82 141 164 200 238 297 365 393 592 632 649 725 834 873 934 955 998 1045 1145 1225 1266 1339 1418 1475 3033 3068 3088", "poses_and_their_eV_above_it_on_the_structures_mesh": [["C to 2 Al and 1 Ti (×2); C to 2 Al", 0.0], ["C to 1 Al and 1 Ti; C to 2 Al and 1 Ti; C to 1 Al (×2)", 0.08], ["C to 1 Al and 1 Ti; C to 2 Al (×2); C to 1 Al (×2)", 0.3]], "structure_Å": "C1 0.00 0.00 0.64; C2 0.01 1.08 1.57; C3 0.02 0.73 2.96; H4 0.02 1.51 3.73; C5 0.02 -0.60 3.34; H6 0.03 -0.87 4.40; C7 0.01 -1.66 2.38; H8 0.02 -2.69 2.76; C9 0.00 -1.42 0.99; Ti(s) 0.00 -0.61 -1.29; Al(s) 1.41 1.68 0.16; Al(s) -1.41 1.68 0.16; Al(s) -1.43 -2.74 0.00; Al(s) 1.44 -2.74 -0.01"}, "run_times": ["a search for a fragment's poses with the learned potential PET-MAD (93 atoms): 907 s on 16 vCPUs (Intel Xeon).", "relaxations with a learned potential, and not DFT (93 atoms): 26 s on one shared H100.", "rev-vdW-DF2 relaxation of a slab, 4 runs (84 to 93 atoms): 22 to 125 s each on 16 vCPUs (AMD EPYC, Intel Xeon).", "rev-vdW-DF2 single point on a slab, with a search for lower electronic states, 4 runs (84 to 93 atoms): 16 to 329 s each on 16 vCPUs (AMD EPYC, Intel Xeon).", "r²SCAN+rVV10 single point on a slab, with a search for lower electronic states, 2 runs (84 to 93 atoms): 87 to 126 s each on 16 vCPUs (AMD EPYC).", "optB88-vdW single point on a slab, with a search for lower electronic states, 2 runs (84 to 93 atoms): 23 to 47 s each on 16 vCPUs (AMD EPYC).", "RPBE single point on a slab, with a search for lower electronic states, 2 runs (84 to 93 atoms): 21 to 29 s each on 16 vCPUs (AMD EPYC).", "rev-vdW-DF2 force constants of an adsorbate by finite differences in the DFT code, 2 runs (93 atoms): 285 to 434 s each on 16 vCPUs (AMD EPYC)."]}